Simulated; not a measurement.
{"formula": "Ag2USb2S6", "space_group": "C2/m", "property": "refractive index and optical absorption", "method": {"name": "r²SCAN by independent particles, moved to HSE06's gap, without excitons, local fields, phonons or spin–orbit coupling", "program": "dft", "known_error": "We have no test on magnets, and in our tests on 54 other crystals with direct gaps over 1.2 eV, it missed the refractive index measured below the gap by 3% on average."}, "notes": ["Spin–orbit coupling, which is left out, splits a partly filled f shell, and may change the gap and this spectrum markedly.", "The onsets share the error of HSE06's gap. We have no test on such magnets, and in our tests on four magnetic dioxides of actinides HSE06 missed the measured gap by 0.3 eV on average.", "The remaining notes are on the crystal's structure and ground state.", "A partly filled 5f shell has several states in r²SCAN, and a calculation can end in one that is up to 0.1 eV per atom above the lowest, with another gap and another ranking of the magnetic orders.", "The ground state's moments on uranium are the spins alone, without the orbital moments that spin–orbit coupling brings. The real moments on uranium, and their order, may be quite different, or they may vanish.", "r²SCAN puts the filled 5f levels of uranium too high and the empty ones too low, so the real gap may be much wider than r²SCAN's.", "With spin–orbit coupling a gap in r²SCAN is usually too narrow, so it needn't be nearer the real one than the gap without.", "r²SCAN can choose the wrong magnetic order, or give one to a crystal that really has none."], "caution": "Some of these results are doubtful; see the notes after them.", "structure": {"cell": {"a": 6.978, "b": 12.166, "c": 6.473, "beta": 103.92}, "sites": [["Ag", "4g", 0, 0.126, 0], ["U", "2c", 0, 0, 0.5], ["Sb", "4h", 0, 0.3242, 0.5], ["S", "4i", 0.2643, 0, 0.2644], ["S", "8j", 0.2144, 0.1707, 0.732]], "relaxed_in": "r²SCAN", "starting_structure": "a calculated one from the Alexandria database"}, "values": {"refractive_index_at_long_wavelengths": 3.12, "electronic_permittivity": 9.7, "refractive_index_at_589_nm": 3.87, "refractive_index_at_589_nm_by_polarisation": {"nearly perpendicular to the ab plane": 3.19, "along b": 3.69, "at 10° from a": 4.61}, "birefringence_at_long_wavelengths": 0.569, "birefringence_at_589_nm": 1.416, "abbe_number": null, "onset_of_direct_absorption_at_1_per_μm_eV": 1.78, "onset_above_band_gap_eV": 0.25, "onset_of_direct_absorption_at_10_per_μm_eV": 2.2, "direct_absorption_at_589_nm_per_μm": 1.7, "efficiency_of_an_ideal_solar_cell_0.5_μm_thick_by_direct_absorption_percent": 20.9}, "ground_state": {"method": "r²SCAN", "program": "dft", "energy_above_hull_meV_per_atom": 56, "magnetic_order": "antiferromagnetic"}, "notes_on_the_results": {"notes": ["Every transition is moved up by 0.80 eV, which makes the least direct gap 1.69 eV, as in HSE06. The band gap in HSE06 is 1.53 eV, and without phonons nothing is absorbed between the two.", "The transition across r²SCAN's least direct gap is forbidden or nearly so: its Kane energy 2|p|²/m is under 0.01 eV. The first transition at that point whose mean Kane energy is 1 eV or more lies 0.53 eV higher.", "Some polarisation reaches 1 per μm at 1.75 eV, and at 2.17 eV all of them do, a spread of 0.41 eV. The first polarisation lies at 12° from a and the last nearly perpendicular to the ab plane, 88° apart. In between, the strongest absorption falls back to 0.61 per μm, at 2.03 eV.", "Up to 9 eV, the mean ε₂, smoothed by 0.1 eV, has a peak of 14 at 3.7 eV.", "Light of 589 nm lies above the direct gap, so the index there is the real part of a complex one, which we haven't tested and which can change fast with the wavelength. The mean index rises by 0.3999 from 656 to 486 nm, for an Abbe number of 7.2, which doesn't count, since the crystal absorbs at or near those wavelengths.", "Sunlight (AM1.5G) offers 28.0 mA/cm² above the band gap of 1.53 eV, of which a film 500 nm thick on a mirror, with no reflection at its front, absorbs 18.6 by direct transitions. With only the radiative loss of a perfect absorber with that gap, a film's efficiency would be 20.9%.", "In a magnet one shift for all transitions is crude, and those within an ion's own shell, which colour many such crystals, are missing. With uranium, spin–orbit coupling could lower the edge by anything from almost nothing to about 1.2 eV, and no value from this spectrum is corrected for that. If p, d or f levels of uranium and Sb form a band edge, spin–orbit coupling mixes them, which can brighten a weak or forbidden transition, though not one that parity forbids, and can shrink the spread between polarisations. r²SCAN misplaces the f levels of uranium, so the transitions from or to them are unreliable."]}, "run_times": {"this_property": ["HSE06 single point with band energies, 2 runs (22 atoms, 18 k-points, bands at 7 k-points, spin-polarised): 13 to 37 min each on 32 vCPUs (Intel Xeon).", "PBEsol+U single point, 2 runs (22 atoms, 8 k-points, spin-polarised): 29 s to 9.2 min each on 4 vCPUs (Intel Xeon).", "PBEsol+U search for the lowest filling of the orbitals (22 atoms, 8 k-points, spin-polarised, light settings): 6.7 min on 4 vCPUs (Intel Xeon).", "r²SCAN single point with independent-particle optics, with its SCF unconverged, 4 runs (22 atoms, 96 k-points, spin-polarised): from 9.6 min to 24 min (both of those: 122 empty bands) on 16 vCPUs (Intel Xeon), summing to 60 min.", "r²SCAN single point with independent-particle optics, 2 runs (22 atoms, 96 k-points, spin-polarised): 10 min (1 k-point for the optics, 57 empty bands) and 45 min (122 empty bands, k·p interpolation between the k-points) on 32 vCPUs (Intel Xeon).", "Together these used 73 vCPU-hours."]}}